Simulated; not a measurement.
{"step": "MoO(PhEt)* → Mo(PhEt)* + O*", "abbreviations": {"PhEt": "ethylbenzene, C8H10"}, "face": "Mo(321)", "about": "Part of a network of reactions for the thermal atomic layer deposition of Mo on itself. The slab was cut from the crystal at rev-vdW-DF2's lattice (a = 3.149 Å), and is 8.2 Å thick, with its lowest 45% of atoms held. It has narrow (110) terraces, between close-packed steps. In rev-vdW-DF2's tests of this slab with Cl, CO and an adatom, a finer k-mesh than the energies' moved an energy of adsorption by up to 0.02 eV (0.9%), a wider cell (where the site was the same) by 0.010 eV (0.5%), and more held layers by 0.007 eV (0.4%), where the percentages are of those energies' mean size.", "method": "Plane-wave PAW DFT in our DFT code. rev-vdW-DF2 made the structures and vibrations, from starts that learned potentials proposed, and r²SCAN+rVV10, optB88-vdW and RPBE are single points on those structures. optB88-vdW is close kin to rev-vdW-DF2, so their agreement shows little, and RPBE has no dispersion, so it binds large fragments too weakly. A star marks what is adsorbed. Each fragment is alone in its cell on a clean face, where a film that grows is crowded and rough. Energies are electronic, with no zero-point energy unless they say so. The slab is Mo99, with its lowest 45 atoms held, in a cell of 1.67 nm² by 27.5 Å, with a dipole correction. Its k-mesh is 2×2 shifted for structures and 2×2 shifted for energies, which are extrapolated from a Gaussian smearing of 0.2 eV. Each energy had a search for lower electronic states. rev-vdW-DF2's also tested for a magnet, and the other methods have spin only where it found one. Wavenumbers are with the slab held still, so by the reduced mass the stretch of a bond to one of its atoms is too low, by up to about half where that atom is much the lighter. Reactants and products are each at their lowest found, and apart, from runs that aren't among those timed here. Atoms count as bonded within 1.22 times the sum of their covalent radii plus 0.1 Å, and hollows of different stacking aren't told apart.", "search": "The learned potential PET-MAD began 18 scans and 40 guesses with the bonds half made, and refined the lowest, which it also tried at 24 other places. Another learned potential climbed from 32 copies of the lowest tops. A second search began from a low pose of MoO(PhEt)* that DFT had relaxed, and DFT also tried pulling that apart. DFT tried 5 of the lowest paths, and a lower one may exist. Moves between sites and conformers are taken to be faster than the step. One calculator jumped between all these structures, which is the likely cause of any warning on its trajectory's energy.", "known_errors": ["Against 15 barriers of small molecules on Ru, Rh, Ir and NiAl, derived from measurements (three are those of functionals that match molecular beams, one of them RPBE), the mean absolute error was 0.41 eV (46% of the mean size) in rev-vdW-DF2, 0.50 (55%) in r²SCAN+rVV10, 0.35 (39%) in optB88-vdW and 0.16 (18%) in RPBE. On average rev-vdW-DF2 put the 7 from the gas 0.56 eV (77%) too low, the 5 splittings on the surface 0.29 eV (31%) too low and the 3 recombinations 0.28 eV (22%) too high. In rev-vdW-DF2, 29 differences between them of over 0.2 eV (0.87 on average) were 58% off, and 86% had the right sign. So rev-vdW-DF2 missed our pass mark (0.2 eV and 25%, with differences under 50% off and 85% right in sign). RPBE met it. Trends between faces are barely tested. No measured case had a halogen, a precursor or a large ligand, or was on Mo or a silicide.", "In all 26 whole reactions that were checked against tabulated enthalpies (of metal halides, carbonyls and RuO₄), all four methods put the way from the gaseous precursor to the film too far uphill, by a mean 1.6 to 1.9 eV a molecule (47% to 57% of the mean size). Their spread doesn't show this error, and how it's shared among the steps is unknown.", "A random 162 steps were searched again on PET-MAD alone, about three times as hard and from another seed. In rev-vdW-DF2 its top was over 0.1 eV lower (about 14% of a typical barrier) in 24, and that much higher in 11. Only 10 of the lower ones were converged saddles that lead to the products, and those were at most 0.5 eV lower.", "As a test of the program alone, VASP made r²SCAN+rVV10 single points on the same structures for 1099 steps of smaller fragments without spin. Its barriers differed from our DFT code's by a mean 0.004 eV (0.6% of their mean size), and by at most 0.03."], "outcome": "The top is a saddle that was converged on DFT's forces, with a negative curvature along its mode. DFT relaxations from its two sides gave the structures before and after it. Those could stop at 0.05 eV/Å, so either may be a shelf and no true minimum.", "top_above_the_reactants_eV": {"r²SCAN+rVV10": 1.02, "RPBE": 0.9}, "reaction_energy_eV": {"rev-vdW-DF2": 0.08, "r²SCAN+rVV10": 0.07, "optB88-vdW": 0.12, "RPBE": 0.1, "range": "0.05 eV, of values near zero (0.05 eV without RPBE)", "signs": "agree"}, "rates": {"about": "By transition-state theory, at kT/h over the highest in free energy of the top and the two sides, with no tunnelling, diffusion or count of equivalent paths. Where two fragments meet, a constant is per site, and is to be multiplied by both coverages. The adsorbate's atoms vibrate harmonically on a rigid slab, with imaginary modes and those under 50 cm⁻¹ raised to that, which understates the entropy of what is loosely bound.", "°C": [200, 300, 400], "forward": {"rev-vdW-DF2_zero_point_change_to_the_top_eV": -0.01, "rev-vdW-DF2_prefactor_over_the_top_at_300_°C_per_s": "3.4e+12", "log10_rate_constant_per_s": {"rev-vdW-DF2": [2.3, 4.1, 5.4], "r²SCAN+rVV10": [1.7, 3.6, 4.9], "optB88-vdW": [2.2, 4.0, 5.3], "RPBE": [3.0, 4.7, 5.9], "range": [1.3, 1.1, 1.0], "range_without_RPBE": [0.6, 0.5, 0.5]}}, "backward": {"rev-vdW-DF2_zero_point_change_to_the_top_eV": 0.01, "rev-vdW-DF2_prefactor_over_the_top_at_300_°C_per_s": "4.6e+12", "log10_rate_constant_per_s": {"rev-vdW-DF2": [3.2, 4.9, 6.0], "r²SCAN+rVV10": [2.5, 4.3, 5.5], "optB88-vdW": [3.5, 5.1, 6.2], "RPBE": [4.1, 5.6, 6.7], "range": [1.6, 1.3, 1.2], "range_without_RPBE": [1.0, 0.8, 0.7]}}}, "in_rev-vdW-DF2": {"apart": {"MoO(PhEt)*": "Mo to 6 Mo; C to 2 Mo (×4); C to 1 Mo (×2); O to 2 Mo", "Mo(PhEt)*": "Mo to 6 Mo; C to 1 Mo (×3); H to 1 Mo; C to 2 Mo (×4)", "O*": "O to 3 Mo"}, "along_the_path": {"before": {"eV_against_the_top_on_the_structures_mesh": -0.8, "parting_Mo1–O20_Å": 2.02, "bonded": "Mo to 6 Mo; C to 1 Mo (×5); H to 1 Mo; C to 2 Mo (×2); O to 2 Mo"}, "top": {"eV_against_the_top_on_the_structures_mesh": 0.0, "parting_Mo1–O20_Å": 3.13, "bonded": "Mo to 6 Mo; C to 1 Mo (×5); C to 2 Mo (×2); O to 2 Mo"}, "after": {"eV_against_the_top_on_the_structures_mesh": -0.44, "parting_Mo1–O20_Å": 3.69, "bonded": "Mo to 6 Mo; C to 1 Mo (×5); C to 2 Mo (×2); O to 3 Mo"}}, "at_the_top": {"bonds_to_the_slab_Å": {"Mo1–Mo(s)": [2.38, 2.52, 2.74, 2.89, 2.95, 3.23], "C2–Mo(s)": [2.66], "C9–Mo(s)": [2.2], "C10–Mo(s)": [2.47, 2.49], "C12–Mo(s)": [2.16], "C14–Mo(s)": [2.52, 2.55], "C16–Mo(s)": [2.4], "C18–Mo(s)": [2.48], "O20–Mo(s)": [1.96, 1.97]}, "own_bonds_Å": {"C2–C6": 1.53, "C6–C9": 1.52, "C9–C10": 1.46, "C10–C12": 1.46, "C12–C14": 1.44, "Mo1–C16": 2.33, "C14–C16": 1.46, "Mo1–H17": 2.16, "C9–C18": 1.44, "C16–C18": 1.49}, "bader_charge_e": -1.98, "bader_charges_e": {"Mo1": 0.17, "C2": -0.04, "C6": 0.07, "C9": -0.15, "C10": -0.22, "C12": -0.2, "C14": -0.17, "C16": -0.29, "C18": -0.21, "O20": -1.05}, "work_function_eV": {"clean": 4.46, "with_it": 3.9}, "d_band_centre_of_the_bonded_atoms_when_clean_eV": -0.18, "largest_move_of_a_slab_atom_Å": 0.14, "wavenumbers_cm-1": "164i 66 105 114 121 136 175 191 210 215 240 251 274 367 378 392 415 481 510 530 541 567 665 688 746 782 810 844 866 873 921 948 977 1005 1050 1057 1108 1141 1223 1235 1250 1274 1295 1309 1329 1366 1388 1411 1422 1489 2590 2702 2807 2895 2965 2974 2994 3044 3053 3064", "structure_Å": "Mo1 0.00 0.00 0.65; C2 -0.25 5.16 2.64; H3 0.27 5.72 3.42; H4 -0.55 5.94 1.88; H5 0.50 4.44 2.24; C6 -1.51 4.46 3.15; H7 -1.29 4.02 4.14; H8 -2.29 5.22 3.31; C9 -2.07 3.37 2.27; C10 -3.51 3.23 2.14; H11 -4.11 4.07 2.50; C12 -4.14 1.91 2.20; H13 -5.03 1.75 2.81; C14 -3.35 0.77 1.79; H15 -3.75 -0.22 2.01; C16 -1.89 0.88 1.68; H17 -1.41 0.04 2.28; C18 -1.28 2.23 1.87; H19 -0.24 2.24 2.23; O20 1.06 -2.86 1.34; Mo(s) 1.94 0.49 -1.44; Mo(s) -0.51 -0.92 -1.49; Mo(s) -2.56 0.75 -0.61; Mo(s) -0.13 2.14 -0.67; Mo(s) -0.42 -3.15 0.06; Mo(s) 2.07 -1.72 0.12; Mo(s) 0.30 5.13 0.04; Mo(s) -2.18 3.72 0.10; Mo(s) -4.54 2.27 0.11"}}, "notes": ["Whatever has over nine atoms other than H is in a wider cell than the rest. Each energy is taken against its own cell's clean slab."], "notes_on_the_results": {"doubts": ["MoO(PhEt)* has a ring that lies on the slab, and holds its Mo by only one carbon, so it's well on the way to splitting.", "Mo(PhEt)* has a ring that lies on the slab, and holds its Mo by only one carbon, so it's well on the way to splitting."]}, "run_times": ["a search for a fragment's poses with the learned potential PET-MAD (119 atoms): 1,296 s on 16 vCPUs (AMD EPYC).", "a search for a step's saddles with the learned potential PET-MAD, 2 runs (119 atoms): 858 to 1,142 s each on 16 vCPUs (AMD EPYC).", "rev-vdW-DF2 search for a saddle and its ends in our DFT code, with the learned potential PET-MAD choosing the steps, 4 runs (119 atoms): 1,166 to 11,682 s each on 16 vCPUs (AMD EPYC).", "rev-vdW-DF2 relaxation of a slab in our DFT code (99 atoms): 82 s on 16 vCPUs (AMD EPYC).", "rev-vdW-DF2 single point on a slab in our DFT code, with a search for lower electronic states, 3 runs (99 to 119 atoms): 55 to 1,165 s each on 16 vCPUs (AMD EPYC, Intel Xeon).", "r²SCAN+rVV10 single point on a slab in our DFT code, with a search for lower electronic states, 2 runs (99 to 119 atoms): 239 to 441 s each on 16 vCPUs (AMD EPYC, Intel Xeon).", "optB88-vdW single point on a slab in our DFT code, with a search for lower electronic states, 2 runs (99 to 119 atoms): 83 to 105 s each on 16 vCPUs (AMD EPYC).", "RPBE single point on a slab in our DFT code, with a search for lower electronic states, 2 runs (99 to 119 atoms): 40 to 94 s each on 16 vCPUs (AMD EPYC, Intel Xeon).", "searches for saddles and their ends with a learned potential, and not DFT (119 atoms): 27 s on one shared H100.", "rev-vdW-DF2 force constants of an adsorbate by finite differences in our DFT code, 4 runs (119 atoms): 1,473 to 3,861 s each on 16 vCPUs (AMD EPYC, Intel Xeon)."]}